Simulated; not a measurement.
{"formula": "C15H15N3O2S", "space_group": "P-1", "property": "electric field gradients and quadrupole couplings", "method": {"name": "r²SCAN+rVV10", "program": "dft", "known_error": "In our tests on 74 crystals, 83 quadrupole couplings of various elements lay typically 10% from the measured ones, and within 25% four times in five, though small ones can be far off."}, "notes": ["The gradients are for atoms at rest. Vzz is the tensor's principal value of largest size. A coupling is the size of eQVzz/h, for the isotope's tabulated quadrupole moment Q (Stone, IAEA, INDC(NDS)-0833, 2021). A site's number counts its element's sites in the structure's order.", "Our tests had no ²H, and no ¹⁴N in a molecule. Where water or a CH₃, NH₃ or NH₄ group turns, a measured coupling is an average, and can be far smaller.", "The remaining notes are on the crystal's structure and ground state.", "In a crystal of molecules, the gap in r²SCAN+rVV10 was typically 35 to 45% narrower than by G₀W₀ in our tests."], "caution": "Some of these results are doubtful; see the notes after them.", "values": {"sites": {"C1": {"Vzz_1e21_V_per_m2": 1.17, "asymmetry": 0.13}, "C2": {"Vzz_1e21_V_per_m2": -3.02, "asymmetry": 0.27}, "C3": {"Vzz_1e21_V_per_m2": 2.94, "asymmetry": 0.17}, "C4": {"Vzz_1e21_V_per_m2": 3.11, "asymmetry": 0.16}, "C5": {"Vzz_1e21_V_per_m2": 2.14, "asymmetry": 0.81}, "C6": {"Vzz_1e21_V_per_m2": 1.44, "asymmetry": 0.38}, "C7": {"Vzz_1e21_V_per_m2": -3.61, "asymmetry": 0.1}, "C8": {"Vzz_1e21_V_per_m2": 2.62, "asymmetry": 0.23}, "C9": {"Vzz_1e21_V_per_m2": 2.9, "asymmetry": 0.15}, "C10": {"Vzz_1e21_V_per_m2": -3.43, "asymmetry": 0.13}, "C11": {"Vzz_1e21_V_per_m2": 1.06, "asymmetry": 0.87}, "C12": {"Vzz_1e21_V_per_m2": 2.95, "asymmetry": 0.11}, "C13": {"Vzz_1e21_V_per_m2": 3.01, "asymmetry": 0.07}, "C14": {"Vzz_1e21_V_per_m2": 2.63, "asymmetry": 0.53}, "C15": {"Vzz_1e21_V_per_m2": 4.81, "asymmetry": 0.11}, "H1": {"Vzz_1e21_V_per_m2": 2.91, "asymmetry": 0.08, "isotope": "2H", "quadrupole_coupling_size_MHz": 0.201, "highest_NQR_line_MHz": 0.155}, "H2": {"Vzz_1e21_V_per_m2": 2.8, "asymmetry": 0.06, "isotope": "2H", "quadrupole_coupling_size_MHz": 0.193, "highest_NQR_line_MHz": 0.148}, "H3": {"Vzz_1e21_V_per_m2": 2.82, "asymmetry": 0.07, "isotope": "2H", "quadrupole_coupling_size_MHz": 0.195, "highest_NQR_line_MHz": 0.149}, "H4": {"Vzz_1e21_V_per_m2": 2.84, "asymmetry": 0.08, "isotope": "2H", "quadrupole_coupling_size_MHz": 0.196, "highest_NQR_line_MHz": 0.151}, "H5": {"Vzz_1e21_V_per_m2": 2.89, "asymmetry": 0.07, "isotope": "2H", "quadrupole_coupling_size_MHz": 0.2, "highest_NQR_line_MHz": 0.153}, "H6": {"Vzz_1e21_V_per_m2": 2.86, "asymmetry": 0.24, "isotope": "2H", "quadrupole_coupling_size_MHz": 0.197, "highest_NQR_line_MHz": 0.16}, "H7": {"Vzz_1e21_V_per_m2": 2.96, "asymmetry": 0.1, "isotope": "2H", "quadrupole_coupling_size_MHz": 0.204, "highest_NQR_line_MHz": 0.158}, "H8": {"Vzz_1e21_V_per_m2": 3.55, "asymmetry": 0.19, "isotope": "2H", "quadrupole_coupling_size_MHz": 0.245, "highest_NQR_line_MHz": 0.195}, "H9": {"Vzz_1e21_V_per_m2": 2.72, "asymmetry": 0.1, "isotope": "2H", "quadrupole_coupling_size_MHz": 0.188, "highest_NQR_line_MHz": 0.145}, "H10": {"Vzz_1e21_V_per_m2": 2.7, "asymmetry": 0.08, "isotope": "2H", "quadrupole_coupling_size_MHz": 0.187, "highest_NQR_line_MHz": 0.144}, "H11": {"Vzz_1e21_V_per_m2": 2.64, "asymmetry": 0.09, "isotope": "2H", "quadrupole_coupling_size_MHz": 0.182, "highest_NQR_line_MHz": 0.141}, "H12": {"Vzz_1e21_V_per_m2": 2.77, "asymmetry": 0.08, "isotope": "2H", "quadrupole_coupling_size_MHz": 0.191, "highest_NQR_line_MHz": 0.147}, "H13": {"Vzz_1e21_V_per_m2": 2.91, "asymmetry": 0.04, "isotope": "2H", "quadrupole_coupling_size_MHz": 0.201, "highest_NQR_line_MHz": 0.153}, "H14": {"Vzz_1e21_V_per_m2": 2.9, "asymmetry": 0.06, "isotope": "2H", "quadrupole_coupling_size_MHz": 0.201, "highest_NQR_line_MHz": 0.153}, "H15": {"Vzz_1e21_V_per_m2": 3.04, "asymmetry": 0.21, "isotope": "2H", "quadrupole_coupling_size_MHz": 0.21, "highest_NQR_line_MHz": 0.169}, "O1": {"Vzz_1e21_V_per_m2": 16.9, "asymmetry": 0.63, "isotope": "17O", "quadrupole_coupling_size_MHz": 10.4, "highest_NQR_line_MHz": 2.94}, "O2": {"Vzz_1e21_V_per_m2": 14.1, "asymmetry": 0.63, "isotope": "17O", "quadrupole_coupling_size_MHz": 8.75, "highest_NQR_line_MHz": 2.46}, "N1": {"Vzz_1e21_V_per_m2": -8.56, "asymmetry": 0.22, "Vzz_axis": "at 84° to the line to its nearest atom, an H", "isotope": "14N", "quadrupole_coupling_size_MHz": 4.23, "highest_NQR_line_MHz": 3.41}, "N2": {"Vzz_1e21_V_per_m2": -9.2, "asymmetry": 0.64, "Vzz_axis": "at 86° to the line to its nearest atom, an H", "isotope": "14N", "quadrupole_coupling_size_MHz": 4.55, "highest_NQR_line_MHz": 4.14}, "N3": {"Vzz_1e21_V_per_m2": -8.38, "asymmetry": 0.85, "Vzz_axis": "at 42° to its shortest bond (to C)", "isotope": "14N", "quadrupole_coupling_size_MHz": 4.14, "highest_NQR_line_MHz": 3.98}, "S": {"Vzz_1e21_V_per_m2": 21.6, "asymmetry": 0.51, "isotope": "33S", "quadrupole_coupling_size_MHz": 36.3, "highest_NQR_line_MHz": 18.9}}}, "structure": {"cell": {"a": 4.762, "b": 10.806, "c": 13.865, "alpha": 75.31, "beta": 83.84, "gamma": 91.1}, "sites": [["C", "2i", 0.0484, 0.3479, 0.2833], ["C", "2i", 0.0181, 0.8333, 0.3502], ["C", "2i", 0.0751, 0.7051, 0.3606], ["C", "2i", 0.0332, 0.3162, 0.0915], ["C", "2i", 0.1122, 0.0798, 0.8212], ["C", "2i", 0.136, 0.5951, 0.878], ["C", "2i", 0.1294, 0.5802, 0.7808], ["C", "2i", 0.1273, 0.9012, 0.412], ["C", "2i", 0.2513, 0.6465, 0.4309], ["C", "2i", 0.2192, 0.2605, 0.2515], ["C", "2i", 0.2134, 0.2418, 0.1539], ["C", "2i", 0.3004, 0.8413, 0.4827], ["C", "2i", 0.3656, 0.7142, 0.4916], ["C", "2i", 0.3888, 0.1536, 0.117], ["C", "2i", 0.4433, 0.4095, 0.8096], ["H", "2i", 0.0544, 0.3615, 0.3578], ["H", "2i", 0.0249, 0.3016, 0.0172], ["H", "2i", 0.0194, 0.3482, 0.6851], ["H", "2i", 0.0801, 1.0009, 0.4035], ["H", "2i", 0.2973, 0.5468, 0.4386], ["H", "2i", 0.2342, 0.9676, 0.9507], ["H", "2i", 0.2722, 0.5398, 0.9285], ["H", "2i", 0.3068, 0.0479, 0.6952], ["H", "2i", 0.3012, 0.3514, 0.8725], ["H", "2i", 0.3919, 0.5405, 0.1637], ["H", "2i", 0.3787, 0.1498, 0.0393], ["H", "2i", 0.4603, 0.6524, 0.2339], ["H", "2i", 0.3863, 0.8932, 0.5311], ["H", "2i", 0.4995, 0.6685, 0.5474], ["H", "2i", 0.505, 0.1426, 0.2775], ["O", "2i", 0.287, 0.4976, 0.7429], ["O", "2i", 0.3931, 0.1955, 0.3145], ["N", "2i", 0.1588, 0.1018, 0.7205], ["N", "2i", 0.2723, 0.9911, 0.8736], ["N", "2i", 0.4423, 0.9179, 0.8279], ["S", "2i", 0.1255, 0.8458, 0.1167]], "relaxed_in": "r²SCAN+rVV10", "starting_structure": "a measured one from the Crystallography Open Database"}, "ground_state": {"method": "r²SCAN+rVV10", "program": "dft", "energy_above_hull_meV_per_atom": 234, "magnetic_order": "none"}, "notes_on_the_results": {"notes": ["By Löwdin's projections, N1's p orbital along the axis of Vzz holds 1.62 electrons, and the two across it 1.23 each on average; N2's p orbital along the axis of Vzz holds 1.57 electrons, and the two across it 1.17 each on average; N3's p orbital along the axis of Vzz holds 1.52 electrons, and the two across it 1.15 each on average. These counts move charge from anions to cations, so they compare only between sites with like neighbours, and to about 0.03 electron. In our tests such counts followed large changes of a gradient, but not always those of about 10%.", "Where the asymmetry is near 1, Vzz's sign and axis say little.", "The remaining notes are on the crystal's structure and ground state.", "The crystal's relaxation moved far from the starting structure.", "Its volume ends 7% smaller than in the measured structure from which it began. The calculation leaves out thermal and zero-point expansion."]}, "run_times": {"this_property": ["r²SCAN+rVV10 single point with electric field gradients (72 atoms, 72 k-points): 29 s on 16 vCPUs (Intel Xeon).", "r²SCAN+rVV10 single point (72 atoms, 72 k-points): 29 s on 16 vCPUs (AMD EPYC).", "Together these used 15 vCPU-minutes."]}}